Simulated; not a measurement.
{"formula": "Y3SbTe2", "space_group": "Immm", "property": "electric field gradients and quadrupole couplings", "method": {"name": "r²SCAN+rVV10", "program": "dft", "known_error": "In our tests on 74 crystals, 83 quadrupole couplings of various elements lay typically 10% from the measured ones, and within 25% four times in five, though small ones can be far off."}, "notes": ["The gradients are for atoms at rest. Vzz is the tensor's principal value of largest size. A coupling is the size of eQVzz/h, for the isotope's tabulated quadrupole moment Q (Stone, IAEA, INDC(NDS)-0833, 2021). A site's number counts its element's sites in the structure's order.", "Spin–orbit coupling is left out, which can move the gradients at and beside Sb and Te. In our tests it moved some heavy elements' by next to nothing, and Bi's in Bi₂Se₃ by over half."], "caution": "Some of these results are doubtful; see the notes after them.", "structure": {"cell": {"a": 4.353, "b": 6.149, "c": 13.082}, "sites": [["Y", "2a", 0, 0, 0], ["Y", "4i", 0, 0, 0.3407], ["Sb", "2d", 0.5, 0, 0.5], ["Te", "4j", 0.5, 0, 0.1691]], "relaxed_in": "r²SCAN+rVV10", "starting_structure": "a calculated one from the Alexandria database"}, "values": {"sites": {"Y1": {"Vzz_1e21_V_per_m2": -4.46, "asymmetry": 0.02}, "Y2": {"Vzz_1e21_V_per_m2": 2.05, "asymmetry": 0.18}, "Sb": {"Vzz_1e21_V_per_m2": 3.7, "asymmetry": 0.43, "Vzz_axis": "along b (towards a neighbouring Y)", "isotope": "121Sb", "quadrupole_coupling_size_MHz": 48.5, "highest_NQR_line_MHz": 14.1}, "Te": {"Vzz_1e21_V_per_m2": -1.87, "asymmetry": 0.15}}}, "ground_state": {"method": "r²SCAN+rVV10", "program": "dft", "energy_above_hull_meV_per_atom": 5, "magnetic_order": "none"}, "notes_on_the_results": {"notes": ["By Löwdin's projections, Sb's p orbital along the axis of Vzz holds 1.33 electrons, and the two across it 1.34 each on average. These counts move charge from anions to cations, so they compare only between sites with like neighbours, and to about 0.03 electron. In our tests an imbalance of under 0.2 electron followed the gradient poorly.", "At Y1, Y2 and Te, a coarser mesh of k-points may change the gradient by up to a quarter, or by 0.04 × 10²¹ V/m² where it is small."]}, "run_times": {"this_property": ["r²SCAN+rVV10 single point with electric field gradients, 2 runs (6 atoms): 10 s (1,125 k-points) and 18 s (2,560 k-points) on 16 vCPUs (AMD EPYC).", "r²SCAN+rVV10 single point (6 atoms, 480 k-points): 15 s on 4 vCPUs (AMD EPYC).", "Together these used 8.5 vCPU-minutes."]}}